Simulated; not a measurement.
{"material": "amorphous SiO₂/largely crystalline HfO₂ with an oxide layer of 50% P and 50% W", "family": "dipole layers between amorphous silica and largely crystalline hafnia", "design": {"dopant": "W", "codopant": "P", "share": 50}, "added_cations_1e14_per_cm2": {"P": 3.63, "W": 3.63}, "method": "Learned potentials made this structure. NEP89 quenched the two films, and PET-MAD relaxed them, and then, with every mass set to 25 u, melted the middle of the stack at 5000 K, held it at 3200 K for 4.5 ps, cooled it to 1400 K in 9 ps and then to 100 K, and relaxed it. r²SCAN at 500 eV (PAW, Γ point, dipole correction) then relaxed it for up to 12 steps, towards 0.12 eV/Å. Atoms tagged 0 stayed where the potentials put them, and those tagged 2 moved as one body. The undoped stacks' and crystalline oxides' values were calculated beforehand in the DFT code, with the same PAW files. A threshold shift is the vacuum step of a blank, which is the same stack with a layer of HfO₂, less this stack's. In trials with P alone, no chain of bonds joined the silica to the hafnia in 3 of 16 cells. The shift of such a cell is that of two separate faces with the oxide between them, and not of a bonded gate stack.", "check_against_measurements": "This method missed its check: for six elements, differences between mean shifts were 0.32 V off, where 0.25 was allowed and predicting no change gives 0.44. That supports a large change's direction, and not its size. The other quantities are unchecked. No measured shift was compared for P. No measured shift was compared for W.", "limits": "There is no silicon channel, gate metal or fixed charge, and the layer was put at the interface by hand. The potentials have no explicit long-range electrostatics. PET-MAD's energies favour large dipoles more than r²SCAN's do, so it probably exaggerates differences between layers. The slab's free faces can set its gap. The melt's height is fixed by an assumed volume for each oxide, which the added thickness mostly repeats.", "note": "This is one small glass. Its step scatters from glass to glass by 0.6 to 1.2 V, depending on the layer, so only the mean of many is a prediction. A state's shares are as the DFT code divides it among the atoms, and another division would give other shares.", "zero_of_the_shifts": "The blank only adds HfO₂ to HfO₂, which should shift nothing, yet its vacuum step lies 0.26 ± 0.05 V from that of the stack with no layer, for an unknown cause. So the zero of these shifts is unsure by about that much, and those from the blank were mostly more negative than the measured ones.", "threshold_shift_of_all_cells_V": {"mean": -0.335, "standard_error": 0.097, "cells": 124, "mean_from_the_stack_with_no_layer": -0.058}, "r2SCAN": {"vacuum_step_hafnia_less_silica_eV": -1.444, "slab_gap_eV": 3.074, "highest_filled_state_shares": {"O": 0.93, "Si": 0.07, "Hf": 0.0, "W": 0.0, "P": 0.0}, "lowest_empty_state_shares": {"O": 0.35, "Si": 0.0, "Hf": 0.04, "W": 0.59, "P": 0.01}, "threshold_shift_V": -0.246, "largest_force_left_eV_per_angstrom": 0.101, "dopants": {"P": {"effective_coordination_number": 3.92, "oxygen_bond_angstrom": 1.537, "share_of_its_oxygens_on_Si": 0.06, "share_of_its_oxygens_on_Hf": 0.5}, "W": {"effective_coordination_number": 4.61, "oxygen_bond_angstrom": 1.845, "share_of_its_oxygens_on_Si": 0.0, "share_of_its_oxygens_on_Hf": 0.63}}, "Si_O_Si_bridges": 46, "oxygens_on_one_Si": 3, "O_O_bonds": 0}, "structure_from_the_learned_potentials": {"cell_angstrom": [10.5, 10.5, 31.0], "elements": "O O O O O O O O O Si O O Si Si O Si Si Si O O O O O O O Si O O O O O Si O O O O O O O O O O Si Si Si O Si O O O Si O O O Si Si O O Si Si Si O Si O Si Si O O Si O Si Si O Hf O O O O O O O Hf Hf O O O Hf Hf O Hf O O O Hf Hf O Hf O O O Hf O O O O O O Hf O O O O Hf O O Hf O Hf Hf O O O O Hf O Hf O O O O O Hf O Hf Hf O Hf Hf O Hf O Hf O O O O W O O O O P O O P O O O O O O W O O P O P W O O O O O W", "tags": "100100010010101110101101110110001101111000110010000000101110111110110000222121121221112121122211111112121211212221111122122112111222221221222122111111111111111111111111111111", "positions_angstrom": [[2.664, 2.653, 10.456], [7.977, 2.748, 7.122], [0.426, 9.484, 7.704], [10.355, 9.739, 12.354], [2.584, 2.646, 5.995], [4.185, 0.449, 6.456], [9.515, 9.741, 5.518], [1.352, 5.775, 9.914], [2.039, 4.202, 8.021], [7.746, 1.691, 8.318], [9.415, 1.673, 12.36], [6.371, 1.012, 7.861], [1.75, 1.508, 9.716], [0.568, 9.525, 6.078], [5.86, 4.382, 13.236], [5.331, 5.1, 10.001], [1.434, 6.33, 11.424], [9.56, 9.828, 8.492], [5.422, 0.267, 10.464], [1.297, 8.131, 5.581], [8.585, 6.232, 10.322], [1.726, 0.028, 10.476], [8.597, 4.931, 5.881], [7.994, 5.874, 12.805], [7.427, 2.002, 9.892], [2.498, 3.538, 11.874], [0.085, 3.268, 6.493], [9.229, 3.978, 11.333], [5.815, 6.094, 11.256], [8.351, 9.051, 7.737], [9.152, 0.88, 8.322], [5.559, 10.349, 7.114], [3.68, 2.96, 12.834], [0.034, 6.098, 12.196], [2.138, 6.81, 7.756], [0.246, 2.121, 10.042], [9.941, 9.264, 9.952], [6.187, 1.941, 12.276], [2.564, 5.217, 11.958], [9.245, 4.48, 8.464], [2.243, 1.184, 8.147], [7.773, 6.522, 7.832], [9.114, 5.547, 11.7], [0.698, 9.347, 11.008], [9.147, 3.828, 6.956], [1.614, 5.299, 5.698], [5.197, 3.226, 12.328], [8.038, 7.598, 5.495], [1.598, 0.23, 5.745], [6.657, 4.666, 9.091], [1.607, 3.85, 6.502], [4.051, 5.562, 9.014], [10.165, 6.702, 6.861], [6.602, 9.758, 5.974], [6.728, 1.058, 11.024], [1.216, 6.734, 6.421], [1.016, 3.154, 12.369], [6.001, 6.901, 14.001], [4.878, 9.37, 9.91], [2.69, 1.112, 6.578], [6.378, 5.852, 12.796], [1.514, 7.969, 11.323], [9.017, 0.132, 12.555], [4.197, 8.279, 10.699], [10.231, 2.728, 11.481], [8.066, 5.465, 9.012], [4.984, 3.734, 10.792], [7.782, 10.415, 11.49], [8.619, 6.443, 6.459], [5.19, 9.317, 8.346], [2.451, 5.576, 8.769], [8.099, 9.102, 6.125], [5.555, 3.918, 23.688], [4.085, 7.418, 25.075], [2.79, 2.171, 25.45], [1.69, 5.639, 21.857], [5.232, 9.168, 25.501], [6.3, 3.852, 16.513], [1.744, 0.399, 19.846], [8.085, 3.919, 23.498], [3.23, 5.41, 17.45], [6.672, 5.668, 23.978], [1.421, 2.171, 23.975], [9.504, 2.035, 21.654], [4.945, 8.625, 18.183], [10.082, 3.853, 20.13], [1.422, 9.17, 23.973], [8.48, 3.756, 21.398], [10.483, 2.168, 25.502], [3.142, 0.432, 21.333], [6.913, 9.125, 21.778], [2.791, 9.173, 25.448], [2.789, 5.674, 25.449], [4.085, 0.418, 25.078], [0.341, 2.0, 19.931], [4.528, 0.459, 19.851], [3.142, 3.874, 21.413], [4.595, 7.129, 16.004], [4.296, 2.198, 21.68], [6.06, 6.964, 20.283], [7.153, 0.2, 15.454], [2.835, 7.42, 23.49], [9.437, 8.933, 21.382], [5.23, 5.667, 25.5], [9.425, 2.223, 18.301], [8.04, 5.671, 25.454], [5.169, 4.428, 20.254], [5.707, 2.154, 20.108], [0.305, 3.92, 23.688], [9.102, 6.778, 19.347], [0.306, 7.42, 23.687], [10.484, 9.17, 25.501], [9.336, 7.419, 25.08], [9.553, 6.84, 16.656], [6.959, 2.248, 21.822], [5.696, 9.305, 19.962], [6.835, 5.415, 21.833], [2.813, 7.448, 21.376], [4.084, 3.917, 25.078], [8.086, 0.42, 23.496], [1.249, 7.495, 20.051], [8.042, 2.172, 25.455], [8.087, 7.418, 23.496], [0.287, 5.711, 20.075], [1.746, 2.317, 21.608], [6.673, 2.17, 23.98], [1.695, 9.246, 21.842], [9.685, 0.378, 19.881], [4.154, 9.011, 21.317], [2.835, 0.42, 23.492], [5.557, 0.42, 23.688], [9.338, 0.418, 25.079], [0.307, 0.42, 23.684], [1.42, 5.671, 23.974], [0.469, 9.328, 20.079], [5.232, 2.169, 25.505], [6.673, 9.169, 23.978], [8.309, 0.33, 21.388], [5.559, 7.419, 23.687], [9.335, 3.919, 25.082], [8.041, 9.172, 25.453], [8.158, 7.391, 21.137], [2.833, 3.92, 23.494], [10.482, 5.67, 25.503], [7.059, 7.198, 16.411], [3.773, 2.812, 19.266], [3.712, 7.314, 17.765], [8.375, 10.428, 14.003], [3.91, 2.93, 16.718], [6.949, 0.495, 19.945], [7.557, 8.552, 19.183], [5.41, 2.615, 16.589], [4.31, 5.891, 21.882], [7.453, 3.382, 19.503], [5.55, 5.705, 20.983], [5.57, 1.566, 15.484], [8.798, 4.567, 17.13], [2.292, 8.188, 17.456], [2.16, 4.56, 19.747], [3.612, 6.885, 19.541], [0.244, 4.886, 15.501], [2.766, 3.74, 18.12], [8.107, 9.566, 16.796], [9.319, 5.738, 21.587], [5.959, 7.569, 15.431], [5.95, 9.079, 15.153], [10.158, 5.391, 16.734], [8.641, 8.113, 17.747], [6.018, 1.977, 17.92], [1.343, 2.705, 18.02], [10.156, 8.905, 18.198], [8.065, 1.855, 16.247], [0.518, 5.368, 18.001], [8.011, 3.001, 17.653]]}, "structure_after_r2SCAN": {"cell_angstrom": [10.5, 10.5, 31.0], "elements": "O O O O O O O O O Si O O Si Si O Si Si Si O O O O O O O Si O O O O O Si O O O O O O O O O O Si Si Si O Si O O O Si O O O Si Si O O Si Si Si O Si O Si Si O O Si O Si Si O Hf O O O O O O O Hf Hf O O O Hf Hf O Hf O O O Hf Hf O Hf O O O Hf O O O O O O Hf O O O O Hf O O Hf O Hf Hf O O O O Hf O Hf O O O O O Hf O Hf Hf O Hf Hf O Hf O Hf O O O O W O O O O P O O P O O O O O O W O O P O P W O O O O O W", "tags": "100100010010101110101101110110001101111000110010000000101110111110110000222121121221112121122211111112121211212221111122122112111222221221222122111111111111111111111111111111", "positions_angstrom": [[2.63, 2.63, 10.448], [7.977, 2.748, 7.122], [0.426, 9.484, 7.704], [10.343, 9.713, 12.33], [2.584, 2.646, 5.995], [4.185, 0.449, 6.456], [9.515, 9.741, 5.518], [1.35, 5.758, 9.914], [2.039, 4.202, 8.021], [7.746, 1.691, 8.318], [9.377, 1.622, 12.43], [6.371, 1.012, 7.861], [1.73, 1.47, 9.721], [0.568, 9.525, 6.078], [5.861, 4.316, 13.174], [5.318, 5.057, 9.972], [1.422, 6.296, 11.43], [9.56, 9.828, 8.492], [5.4, 0.248, 10.453], [1.297, 8.131, 5.581], [8.597, 6.195, 10.335], [1.741, -0.017, 10.463], [8.597, 4.931, 5.881], [7.961, 5.834, 12.793], [7.405, 2.027, 9.878], [2.473, 3.493, 11.875], [0.085, 3.268, 6.493], [9.226, 3.926, 11.36], [5.789, 6.051, 11.205], [8.351, 9.051, 7.737], [9.152, 0.88, 8.322], [5.559, 10.349, 7.114], [3.672, 2.911, 12.809], [0.023, 6.061, 12.199], [2.138, 6.81, 7.756], [0.218, 2.039, 10.1], [9.954, 9.231, 9.935], [6.182, 1.877, 12.258], [2.537, 5.168, 11.963], [9.245, 4.48, 8.464], [2.243, 1.184, 8.147], [7.773, 6.522, 7.832], [9.106, 5.496, 11.716], [0.703, 9.311, 11.0], [9.147, 3.828, 6.956], [1.614, 5.299, 5.698], [5.183, 3.161, 12.284], [8.038, 7.598, 5.495], [1.598, 0.23, 5.745], [6.657, 4.666, 9.091], [1.607, 3.85, 6.502], [4.051, 5.562, 9.014], [10.165, 6.702, 6.861], [6.602, 9.758, 5.974], [6.722, 1.037, 10.976], [1.216, 6.734, 6.421], [1.01, 3.086, 12.402], [5.858, 6.861, 13.829], [4.866, 9.348, 9.905], [2.69, 1.112, 6.578], [6.352, 5.783, 12.72], [1.51, 7.932, 11.333], [8.976, 0.066, 12.504], [4.195, 8.248, 10.688], [10.208, 2.662, 11.538], [8.066, 5.465, 9.012], [4.98, 3.674, 10.748], [7.81, 10.397, 11.355], [8.619, 6.443, 6.459], [5.19, 9.317, 8.346], [2.451, 5.576, 8.769], [8.099, 9.102, 6.125], [5.096, 3.718, 23.318], [3.627, 7.218, 24.705], [2.331, 1.971, 25.08], [1.236, 5.427, 21.48], [4.773, 8.968, 25.131], [5.818, 3.704, 16.221], [1.29, 0.205, 19.483], [7.626, 3.719, 23.128], [2.832, 5.19, 17.062], [6.213, 5.468, 23.609], [0.962, 1.971, 23.605], [9.039, 1.838, 21.268], [4.484, 8.421, 17.85], [9.658, 3.663, 19.787], [0.964, 8.97, 23.603], [8.031, 3.573, 21.031], [10.024, 1.968, 25.132], [2.686, 0.245, 20.963], [6.445, 8.935, 21.425], [2.332, 8.973, 25.078], [2.33, 5.474, 25.079], [3.626, 0.218, 24.708], [-0.124, 1.798, 19.556], [4.076, 0.274, 19.498], [2.67, 3.678, 21.044], [4.224, 6.956, 15.662], [3.84, 2.011, 21.324], [5.599, 6.766, 19.921], [6.828, 0.092, 15.164], [2.377, 7.22, 23.121], [8.981, 8.734, 21.033], [4.771, 5.467, 25.131], [8.941, 2.062, 17.972], [7.581, 5.471, 25.084], [4.699, 4.237, 19.877], [5.25, 1.971, 19.751], [-0.154, 3.72, 23.319], [8.643, 6.595, 18.96], [-0.152, 7.22, 23.318], [10.025, 8.97, 25.131], [8.877, 7.219, 24.711], [9.118, 6.718, 16.283], [6.503, 2.062, 21.457], [5.24, 9.12, 19.602], [6.365, 5.205, 21.464], [2.357, 7.247, 21.011], [3.625, 3.717, 24.709], [7.627, 0.22, 23.126], [0.794, 7.299, 19.698], [7.583, 1.972, 25.086], [7.628, 7.218, 23.126], [-0.168, 5.523, 19.679], [1.287, 2.123, 21.246], [6.214, 1.97, 23.611], [1.239, 9.051, 21.48], [9.228, 0.176, 19.514], [3.685, 8.815, 20.936], [2.376, 0.22, 23.122], [5.098, 0.22, 23.319], [8.879, 0.218, 24.709], [-0.152, 0.22, 23.315], [0.962, 5.471, 23.605], [0.017, 9.135, 19.724], [4.773, 1.969, 25.135], [6.214, 8.969, 23.608], [7.853, 0.129, 21.016], [5.1, 7.219, 23.318], [8.876, 3.719, 24.712], [7.582, 8.972, 25.084], [7.696, 7.209, 20.775], [2.374, 3.72, 23.124], [10.024, 5.47, 25.133], [6.633, 7.133, 16.284], [3.297, 2.592, 18.904], [3.276, 7.086, 17.413], [8.199, 10.23, 13.863], [3.467, 2.7, 16.369], [6.492, 0.318, 19.587], [7.141, 8.395, 18.906], [4.976, 2.432, 16.242], [3.859, 5.694, 21.528], [6.986, 3.25, 19.151], [5.086, 5.508, 20.614], [5.185, 1.422, 15.117], [8.344, 4.458, 16.807], [1.852, 7.931, 17.069], [1.72, 4.374, 19.354], [3.148, 6.657, 19.184], [-0.251, 4.732, 15.121], [2.314, 3.53, 17.746], [7.659, 9.497, 16.587], [8.853, 5.555, 21.196], [5.594, 7.497, 15.226], [5.556, 8.998, 14.953], [9.697, 5.27, 16.357], [8.2, 7.966, 17.44], [5.596, 1.771, 17.557], [0.881, 2.51, 17.641], [9.756, 8.718, 17.843], [7.663, 1.808, 15.862], [0.082, 5.21, 17.608], [7.558, 2.888, 17.308]]}, "run_times": ["melt and quench of 2 cells with the learned potential PET-MAD, 64 runs (174 atoms): 2,220 to 6,675 s each on 4 vCPUs (AMD EPYC, Intel Xeon).", "r²SCAN relaxation, 128 runs (174 atoms): 137 to 687 s each on 16 vCPUs (AMD EPYC, Intel Xeon).", "HSE06 single point, 4 runs (174 atoms): 412 to 804 s each on 16 vCPUs (AMD EPYC, Intel Xeon)."]}